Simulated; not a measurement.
{"material": "amorphous Ge₄₉Te₃₃Se₁₈", "nominal_atomic_percent": {"Ge": 49.0, "Se": 18.0, "Te": 33.0}, "how_its_cells_were_made": "A learned potential (a NEP) cooled 6 melts of about 100 atoms (starting temperature 1200 K) at 0.7 to 6.3 K/ps, under 0.3 GPa, and another, PET-MAD, annealed them. VASP, in r²SCAN+rVV10 without spin, then relaxed each glass's atoms and volume at 0 K. The melts were cooled under a load, which was chosen to bring six trial glasses near their measured densities. So fast a quench leaves more disorder than a real glass has, and the composition may really crystallise or unmix.", "remarks": ["Some of these results are doubtful; see the notes after them."], "cell": "Number 1 of 5. One cell's values scatter about the glass's.", "atoms_in_the_cell": {"Ge": 49, "Se": 18, "Te": 33}, "structure": {"method": "A learned potential's quench, last relaxed in r²SCAN+rVV10 by our DFT code.", "cubic_cell_side_angstrom": 14.191, "positions_angstrom": {"Ge": [[0.06, 3.36, 3.5], [9.82, 12.17, 3.23], [13.74, 5.74, 2.92], [7.02, 1.55, 8.06], [1.69, 1.89, 2.34], [4.9, 9.17, 5.87], [10.68, 2.18, 9.13], [0.08, 12.82, 4.5], [12.99, 12.74, 9.54], [11.12, 8.13, 2.48], [3.71, 5.79, 13.3], [12.24, 3.49, 7.42], [8.16, 10.25, 3.26], [6.18, 3.31, 3.91], [3.72, 0.72, 8.38], [9.28, 5.93, 10.67], [3.73, 4.34, 8.81], [4.87, 11.71, 3.96], [0.82, 8.07, 9.24], [8.62, 0.13, 3.58], [11.27, 11.61, 1.32], [1.02, 8.2, 5.25], [11.33, 9.27, 11.48], [1.63, 1.45, 6.3], [12.16, 1.94, 3.97], [11.28, 12.86, 13.32], [8.78, 3.32, 5.59], [11.24, 1.37, 12.65], [5.62, 13.77, 0.79], [13.91, 9.41, 11.65], [10.36, 12.5, 9.88], [10.9, 8.88, 9.06], [1.04, 0.7, 0.18], [12.56, 10.19, 2.94], [3.57, 12.27, 12.38], [6.18, 5.32, 13.18], [4.71, 1.89, 0.22], [5.05, 7.95, 2.41], [6.71, 6.18, 10.78], [8.18, 5.52, 3.44], [5.52, 11.9, 9.49], [6.04, 5.0, 7.46], [1.31, 6.96, 1.57], [9.18, 2.04, 0.17], [6.88, 9.86, 9.3], [0.35, 4.87, 7.22], [12.6, 6.16, 13.2], [3.17, 11.28, 9.31], [0.85, 4.68, 11.01]], "Se": [[1.64, 3.76, 5.31], [5.9, 8.21, 7.91], [9.95, 6.8, 8.5], [5.61, 13.39, 7.65], [6.67, 2.96, 13.37], [2.55, 6.93, 3.69], [13.47, 6.24, 9.88], [10.3, 7.29, 12.49], [9.48, 2.19, 2.65], [6.74, 10.91, 5.41], [2.89, 1.87, 12.89], [2.22, 0.26, 4.11], [1.94, 6.74, 7.26], [1.45, 3.27, 8.89], [13.1, 6.86, 4.92], [9.84, 11.25, 11.96], [8.29, 3.95, 7.97], [11.1, 4.21, 5.4]], "Te": [[13.04, 1.01, 6.41], [5.04, 2.61, 6.25], [7.17, 6.66, 1.04], [8.76, 0.38, 10.24], [2.7, 10.66, 6.88], [13.61, 8.55, 0.05], [7.05, 8.73, 11.6], [5.04, 2.34, 10.12], [11.51, 11.37, 5.11], [3.94, 3.48, 2.21], [6.05, 10.56, 1.72], [9.23, 8.01, 4.37], [13.09, 9.53, 7.82], [3.19, 6.23, 10.75], [6.06, 12.9, 11.85], [8.48, 13.68, 0.27], [9.19, 10.76, 8.14], [2.24, 13.56, 10.29], [11.45, 5.6, 1.55], [1.43, 4.83, 14.17], [13.05, 2.57, 0.03], [9.07, 0.65, 6.15], [10.94, 3.92, 11.13], [13.67, 12.06, 12.14], [3.55, 8.21, 0.16], [5.88, 5.96, 4.77], [2.93, 9.86, 11.49], [5.92, 0.06, 3.45], [0.93, 10.51, 3.08], [13.06, 13.9, 2.35], [12.9, 1.15, 10.33], [3.05, 12.56, 0.74], [9.62, 9.49, 0.79]]}}, "density": {"method": "The volume that VASP's r²SCAN+rVV10 gave after the learned potential's quench.", "known_error": "It was about 4% under the measured density in 32 chalcogenide glasses and films.", "g_per_cm3": 5.34}, "thermal_conductivity": {"method": "Calculated by the harmonic theory of Allen and Feldman, in r²SCAN+rVV10 without spin, by our plane-wave PAW DFT code. That relaxed the cell's atoms again at its volume, to 0.003 eV/Å, and found its force constants by perturbation theory, at 300 eV and Γ. They were interpolated to 4×4×4 wavevectors. The long-ranged forces of the Born charges are left out in this cell, where the filled and empty levels at that k-point, which may be a defect's, lie within 0.5 eV, and the levels there are smeared by 0.05 eV. A mode's diffusivity sums its couplings to the others by the heat flux, and we gave that sum's delta function a Gaussian's standard deviation of 0.36 meV, which is four spacings of the lower half of the modes. The modes have Bose–Einstein statistics, and the structure is frozen at every temperature. Anharmonicity, the long free paths of sound waves, any electrons' heat and a film's interfaces are left out.", "known_error": "It usually reads low, and it failed its check on changes. For about 35 chalcogenide glasses and films at room temperature, it gave a median of about 0.75 of the measured value, and 0.6 to 1.15 for eight in ten. Most bulk selenides read about 0.7, as did Ge₂Sb₂Te₅, the best-measured film, while one laboratory's films and two Te-rich glasses mostly read high. It followed the changes among bulk Ge–Ga–Se glasses, but among like tellurides it did worse than assuming none. Other temperatures are unchecked, and many such glasses soften or crystallise below 600 K.", "at_300_k_w_per_m_k": 0.175, "along_x_y_and_z_at_300_k_w_per_m_k": [0.175, 0.185, 0.166], "by_temperature_w_per_m_k": {"100 K": 0.16, "150 K": 0.169, "200 K": 0.172, "250 K": 0.174, "300 K": 0.175, "400 K": 0.176, "500 K": 0.177, "600 K": 0.177}}, "notes_on_the_results": {"remarks": ["1 of the 6 melts showed Bragg peaks at first, and ended amorphous only when cooled again, faster.", "1 of the 6 melts ended with crystallites or stacked layers, and is left out."]}, "run_times": ["r²SCAN+rVV10 relaxation, perturbation theory and Allen–Feldman sums in our DFT code (100 atoms): 1,165 s on 16 vCPUs (AMD EPYC)."]}